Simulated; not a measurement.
{"formula": "PbZrF6", "space_group": "Cmme", "property": "phonon spectrum", "method": {"name": "harmonic phonons by finite displacements in r²SCAN", "program": "Our DFT code for the forces and phonopy 4.13 for the interpolation, with our own scripts for the force constants and sums", "known_error": "In our tests of r²SCAN, 11 of 136 crystals with a measured structure had an imaginary mode, and in 7 crystals whose lowest mode was at 20i to 73i cm⁻¹, VASP's lay within 9 cm⁻¹ of it."}, "notes": ["The force constants are from frozen waves at 6 distinct wavevectors, on a superlattice that is at least 10 Å across.", "The LO–TO splitting is from Born charges and ε∞ found by perturbation theory in our DFT code with r²SCAN.", "The optical frequencies at Γ are without the shift of the longitudinal modes.", "The zone's boundary is listed only where a wave doubles the cell.", "The dispersion's lines are in the reciprocal axes of the conventional cell, and run from Γ up to the wave that doubles the primitive cell. A point with * is interpolated, which is least sure for the lowest branches, and can make a real mode imaginary. At ζ = 0 the longitudinal modes have their shift for that direction.", "A negative frequency is an imaginary one.", "Wavevectors q are in the reciprocal axes of the conventional cell. After ≡ comes the shortest equivalent one.", "The vibrations are calculated without spin–orbit coupling, which can shift them with such heavy atoms.", "The remaining notes are on the crystal's structure and ground state.", "The gap of a halide in r²SCAN is typically 25 to 35% too narrow, by our tests.", "With spin–orbit coupling a gap in r²SCAN is usually too narrow, so it needn't be nearer the real one than the gap without."], "caution": "Some of these results are doubtful; see the notes after them.", "structure": {"cell": {"a": 7.542, "b": 11.221, "c": 5.334}, "sites": [["Pb", "4g", 0, 0.25, 0.4686], ["Zr", "4a", 0.25, 0, 0], ["F", "8m", 0, 0.0701, 0.1616], ["F", "16o", 0.1871, 0.1281, 0.7441]], "relaxed_in": "r²SCAN", "starting_structure": "a calculated one from the Materials Project"}, "values": {"has_imaginary_modes": true, "most_imaginary_frequency_cm-1": -28, "most_imaginary_at": "Γ", "highest_frequency_cm-1": 598, "optical_frequencies_at_gamma_cm-1": [-28, 55, 57, 64, 67, 82, 94, 95, 126, 135, 149, 151, 156, 162, 168, 183, 185, 188, 190, 192, 207, 217, 218, 220, 247, 282, 298, 301, 304, 323, 334, 349, 355, 376, 379, 416, 417, 432, 438, 441, 449, 452, 455, 556, 558], "highest_longitudinal_frequency_at_gamma_cm-1": 596, "frequencies_at_zone_boundary_cm-1": {"q = (1, 0, 0) ≡ (0, 1, 0)": [37, 45, 50, 64, 69, 73, 75, 93, 101, 104, 104, 107, 108, 120, 132, 159, 167, 171, 173, 190, 192, 200, 213, 226, 231, 236, 236, 237, 266, 285, 302, 307, 310, 314, 324, 364, 367, 373, 413, 416, 427, 437, 440, 464, 509, 551, 560, 598], "q = (0, 0, 1/2)": [41, 44, 59, 67, 72, 75, 92, 99, 113, 115, 119, 133, 140, 154, 157, 160, 163, 165, 172, 180, 188, 190, 204, 204, 209, 228, 228, 231, 270, 296, 300, 303, 306, 311, 315, 375, 375, 378, 402, 424, 434, 437, 444, 471, 481, 553, 561, 584], "q = (1, 0, 1/2) ≡ (0, 1, 1/2)": [44, 46, 48, 53, 58, 65, 79, 80, 88, 95, 108, 108, 119, 137, 142, 155, 157, 176, 182, 187, 192, 203, 208, 218, 221, 222, 224, 233, 244, 304, 309, 326, 330, 333, 358, 362, 373, 381, 423, 430, 435, 436, 445, 454, 462, 516, 539, 555], "q = (1/2, 1/2, 0)": [46, 46, 51, 51, 57, 57, 82, 82, 91, 91, 122, 122, 130, 130, 162, 162, 169, 169, 186, 186, 196, 196, 209, 209, 229, 229, 255, 255, 280, 280, 288, 288, 316, 316, 361, 361, 373, 373, 419, 419, 430, 430, 450, 450, 518, 518, 561, 561], "q = (1/2, 1/2, 1/2)": [52, 52, 62, 62, 78, 78, 86, 86, 100, 100, 120, 120, 137, 137, 163, 163, 172, 172, 189, 189, 196, 196, 209, 209, 212, 212, 245, 245, 273, 273, 298, 298, 315, 315, 351, 351, 379, 379, 423, 423, 431, 431, 460, 460, 498, 498, 559, 559]}, "dispersion_cm-1": {"(ζ, 0, 0)": {"ζ = 0": [-28, 0, 0, 0, 55, 57, 67, 82, 88, 94, 95, 127, 135, 149, 151, 156, 162, 168, 185, 188, 190, 192, 207, 217, 218, 220, 247, 282, 289, 298, 301, 304, 323, 334, 349, 355, 376, 415, 416, 417, 432, 441, 449, 452, 455, 508, 556, 558], "ζ = 1/2*": [24, 27, 38, 68, 71, 73, 75, 83, 86, 95, 108, 121, 129, 140, 157, 160, 169, 174, 175, 189, 193, 201, 204, 220, 226, 234, 242, 266, 269, 284, 290, 300, 309, 323, 352, 366, 373, 377, 417, 420, 431, 433, 436, 456, 506, 523, 558, 564], "ζ = 1": [37, 45, 50, 64, 69, 73, 75, 93, 101, 104, 104, 107, 108, 120, 132, 159, 167, 171, 173, 190, 192, 200, 213, 226, 231, 236, 236, 237, 266, 285, 302, 307, 310, 314, 324, 364, 367, 373, 413, 416, 427, 437, 440, 464, 509, 551, 560, 598]}, "(0, ζ, 0)": {"ζ = 0": [-28, 0, 0, 0, 55, 57, 64, 67, 82, 94, 126, 135, 139, 149, 156, 162, 168, 174, 183, 185, 188, 190, 199, 207, 217, 218, 220, 247, 282, 298, 303, 304, 334, 336, 349, 355, 376, 379, 416, 417, 438, 441, 449, 452, 455, 556, 558, 596], "ζ = 1/2*": [17, 39, 43, 58, 59, 59, 62, 76, 90, 92, 114, 120, 129, 137, 139, 161, 168, 175, 178, 187, 189, 201, 212, 212, 222, 225, 227, 243, 276, 293, 306, 306, 323, 328, 329, 360, 372, 375, 416, 421, 422, 438, 441, 458, 493, 555, 558, 598], "ζ = 1": [37, 45, 50, 64, 69, 73, 75, 93, 101, 104, 104, 107, 108, 120, 132, 159, 167, 171, 173, 190, 192, 200, 213, 226, 231, 236, 236, 237, 266, 285, 302, 307, 310, 314, 324, 364, 367, 373, 413, 416, 427, 437, 440, 464, 509, 551, 560, 598]}, "(0, 0, ζ)": {"ζ = 0": [-28, 0, 0, 0, 55, 57, 64, 67, 82, 95, 121, 126, 135, 151, 156, 162, 168, 179, 183, 185, 190, 192, 192, 207, 217, 218, 220, 247, 282, 301, 302, 304, 323, 334, 355, 376, 377, 379, 416, 417, 432, 438, 441, 449, 452, 556, 558, 596], "ζ = 1/4*": [24, 42, 46, 53, 55, 61, 74, 92, 94, 99, 123, 134, 139, 139, 156, 163, 172, 174, 176, 184, 189, 194, 201, 206, 207, 214, 227, 244, 275, 299, 305, 309, 311, 315, 342, 370, 376, 379, 410, 424, 425, 438, 442, 463, 471, 555, 559, 591], "ζ = 1/2": [41, 44, 59, 67, 72, 75, 92, 99, 113, 115, 119, 133, 140, 154, 157, 160, 163, 165, 172, 180, 188, 190, 204, 204, 209, 228, 228, 231, 270, 296, 300, 303, 306, 311, 315, 375, 375, 378, 402, 424, 434, 437, 444, 471, 481, 553, 561, 584]}}, "density_of_states": {"bin_width_cm-1": 40, "percent_of_modes": [2, 12, 10, 9, 12, 11, 4, 9, 4, 6, 9, 4, 2, 4, 2], "percent_imaginary": 0.1}, "mean_frequency_cm-1": null, "zero_point_energy_meV_per_atom": null, "vibrational_entropy_J_per_K_mol_atoms": null, "isochoric_heat_capacity_J_per_K_mol_atoms": null}, "ground_state": {"method": "r²SCAN", "program": "our DFT code", "energy_above_hull_meV_per_atom": 0, "magnetic_order": "none"}, "notes_on_the_results": {"notes": ["There are imaginary modes at 1 of the 6 wavevectors that were calculated. The lowest calculated mode is 28i cm⁻¹ at Γ. It has 100% of its kinetic energy on F. F moves furthest. So the crystal would distort at 0 K, unless zero-point motion prevents it. Heat can make such a structure stable, which harmonic phonons can't show.", "The sums over the modes don't count as values, since they need every mode to be real. With every imaginary mode taken as a real one of the same size, the sums over the zone give a mean frequency of 249 cm⁻¹, a zero-point energy of 46.3 meV per atom, and at 298 K an entropy of 27.7 and a heat capacity of 21.6 J/(K·mol of atoms)."]}, "run_times": {"this_property": ["Our DFT code, r²SCAN single point, 46 runs: from 7 s (16 atoms, 64 k-points) to 96 s (32 atoms, 32 k-points) on 4 vCPUs, summing to 28 min.", "Our DFT code, r²SCAN single point, 14 runs (32 atoms, 32 k-points): 12 to 26 s each on 16 vCPUs (AMD EPYC), summing to 3.6 min.", "Our DFT code, r²SCAN DFPT permittivity and Born charges with their ground state (16 atoms, 54 k-points, further k-points of its own for the field's response): 12 s on 16 vCPUs (AMD EPYC).", "phonopy, phonon spectrum and thermal properties from given force constants (16 atoms): 4 s on 4 vCPUs (AMD EPYC).", "phonopy, phonon density of states from given force constants (16 atoms): 3 s on 4 vCPUs (AMD EPYC).", "phonopy, phonon dispersion from given force constants (16 atoms): 2 s on 4 vCPUs (AMD EPYC).", "Together these used 2.9 vCPU-hours."]}}